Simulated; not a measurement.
{"material": "bilayer Pb₂As₂Te₅", "family": "van der Waals bilayers", "design": {"layer": "Pb2As2Te5"}, "joint": "bilayer Pb₂As₂Te₅", "method": "Two layers in vacuum, at 0 K, with their atoms and lattice relaxed in r²SCAN+rVV10 (PAW, 500 eV, and 700 eV for the lattice). They are also pressed up to 1.2 Å closer and relaxed again, and the lower minimum is kept. Stiffnesses are those between the layers' centres of mass, with each plane of atoms free to move as a whole, and that for shear is the mean of two directions. The parted layers keep the joint's lattice. Where a crystal has two unlike gaps that alternate, only one is calculated. Band gaps are found on a k-mesh, where any spin–orbit shift is r²SCAN's, and any shift to HSE06 is interpolated from a mesh that may be coarser. Energies and forces have no spin–orbit coupling or dipole correction. No other stacking, magnetic order or charge-density wave is sought.", "check_against_measurements": {"summary": "Against the shear modes of few-layer graphene, hBN and 18 stacks of chalcogenides, measured by Raman scattering or pump and probe, the mean shear stiffness was 38% off in a change between two of them, and it met the check's bar only without Bi₂Te₃ (Zhao et al., 2014), which had been set aside beforehand. It was too low in every case, and by 26 to 62% in the tellurides, among them MnBi₂Te₄ (Bartram et al., 2022), the only magnet or ternary, and one crystal's softer direction was threefold off (Froehlicher et al., 2017). Against breathing modes the normal stiffness was too low in 17 of 20 crystals, and most of its error is from Bi₂Te₃ and MnBi₂Te₄, whose measurements others contradict. The gap was 0.15 Å wider on average than 26 bulk crystals' (Crystallography Open Database), or 0.08 Å without the four whose outermost atoms are pnictogens. The work of separation missed its bar, and at 0.19 J/m² off in a change did no better than predicting none.", "properties": {"shear stiffness": {"bar": "met", "least_change_taken_as_resolved": "40%"}, "normal stiffness": {"bar": "missed, with an error in a change of 76% on all 20 crystals, against a bar of 28%, and 104% for predicting no change", "least_change_taken_as_resolved": "80%"}, "gap between the layers": {"bar": "missed, with an error in a change of 0.33 Å, against a bar of 0.15, and 0.64 for predicting no change", "least_change_taken_as_resolved": "0.35 Å"}}, "failed": {"work of separation": "an error in a change of 0.19 J/m², against a bar of 0.10 and 0.19 for predicting no change"}}, "start": "The layers began as they lie in a library's structure of the crystal, which a learned potential had relaxed. The library doesn't list that structure as measured. Their gap began at 3.25 Å. Once relaxed, they were pressed 1.2 Å closer and relaxed again, which led to the same energy, within 0.002 J/m².", "spins": "The calculation has no spin polarisation.", "k_mesh": [15, 15], "values": {"normal_stiffness_GPa_per_nm": 27.0, "breathing_mode_per_cm": 10.8, "breathing_mode_share_of_rigid_motion": 0.98, "shear_stiffness_GPa_per_nm": 17.5, "shear_modes_per_cm": [8.7, 8.7], "gap_between_outermost_nuclei_angstrom": 2.826, "nearest_atoms": "Te–Te", "nearest_distance_angstrom": 3.74, "work_of_separation_J_per_m2": 0.355, "rigid_pull_angstrom_and_J_per_m2": [[-0.3555, 0.0295], [-0.1755, 0.0061], [0.0045, 0.0], [0.1845, 0.0052], [0.3645, 0.0182], [0.5445, 0.0364], [0.7245, 0.058], [0.9045, 0.0813], [1.0845, 0.1051]], "one_layer_as_it_lies_in_the_joint": {"method": "HSE06 plus r²SCAN's spin–orbit shift", "band_gap_eV": 0.59}, "bilayer": {"method": "HSE06 plus r²SCAN's spin–orbit shift", "band_gap_eV": 0.5}}, "structure_before_relaxing": {"lattice_angstrom": [[4.3352, 0.0, 0.0], [-2.1676, 3.7544, 0.0], [0.0, 0.0, 48.6]], "symbols": ["Pb", "Te", "Te", "Pb", "As", "Te", "Te", "As", "Te", "Pb", "Te", "Te", "Pb", "As", "Te", "Te", "As", "Te"], "positions_angstrom": [[0.0, 2.503, 17.425], [0.0, 0.0, 15.383], [2.168, 1.251, 19.445], [2.168, 1.251, 13.341], [0.0, 0.0, 21.204], [0.0, 2.503, 11.32], [0.0, 2.503, 22.673], [0.0, 0.0, 9.562], [2.168, 1.251, 8.092], [0.0, 2.503, 35.259], [0.0, 0.0, 33.217], [2.168, 1.251, 37.28], [2.168, 1.251, 31.175], [0.0, 0.0, 39.038], [0.0, 2.503, 29.155], [0.0, 2.503, 40.508], [0.0, 0.0, 27.396], [2.168, 1.251, 25.927]], "layer": [0, 0, 0, 0, 0, 0, 0, 0, 0, 1, 1, 1, 1, 1, 1, 1, 1, 1]}, "structure": {"lattice_angstrom": [[4.2527, 0.0, 0.0], [-2.1263, 3.6829, 0.0], [0.0, 0.0, 48.6]], "symbols": ["Pb", "Te", "Te", "Pb", "As", "Te", "Te", "As", "Te", "Pb", "Te", "Te", "Pb", "As", "Te", "Te", "As", "Te"], "positions_angstrom": [[0.0, 2.455, 17.601], [0.0, 0.0, 15.554], [2.126, 1.228, 19.645], [2.126, 1.228, 13.506], [0.0, 0.0, 21.423], [0.0, 2.455, 11.462], [0.0, 2.455, 22.885], [0.0, 0.0, 9.679], [2.126, 1.228, 8.23], [0.0, 2.455, 35.09], [0.0, 0.0, 33.041], [2.126, 1.228, 37.134], [2.126, 1.228, 30.995], [0.0, 0.0, 38.917], [0.0, 2.455, 28.951], [0.0, 2.455, 40.366], [0.0, 0.0, 27.173], [2.126, 1.228, 25.711]], "layer": [0, 0, 0, 0, 0, 0, 0, 0, 0, 1, 1, 1, 1, 1, 1, 1, 1, 1]}, "run_times": ["r²SCAN+rVV10 relaxation of the lattice in the DFT code, 2 runs (18 atoms): 336 to 344 s each on 16 vCPUs (AMD EPYC, Intel Xeon).", "r²SCAN+rVV10 relaxation, 3 runs (9 to 18 atoms): 22 to 40 s each on 16 vCPUs (AMD EPYC).", "r²SCAN+rVV10 single points, 13 runs (18 atoms): 79 to 2,586 s each on 16 vCPUs (AMD EPYC, Intel Xeon).", "r²SCAN+rVV10 band edges, 4 runs (9 to 18 atoms): 9 to 24 s each on 16 vCPUs (AMD EPYC, Intel Xeon).", "r²SCAN spin–orbit band edges (9 atoms): 81 s on 16 vCPUs (AMD EPYC).", "HSE06 band edges, 2 runs (9 to 18 atoms): 37 to 251 s each on 16 vCPUs (AMD EPYC).", "r²SCAN spin–orbit band edges (18 atoms): 203 s on 60 vCPUs (Intel Xeon)."]}